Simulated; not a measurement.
{"material": "amorphous Si₇₁Y₂₀La₉ oxynitride with 32% N", "nominal_atomic_percent": {"La": 3.46, "N": 19.69, "O": 41.84, "Si": 27.32, "Y": 7.69}, "how_its_cells_were_made": "The learned potential PET-MAD-S 1.6 cooled 6 melts of about 99 atoms (starting temperature 4000 to 4500 K) at 87 to 98 K/ps, with its pressure corrected to DFT's, to 45% of their starting temperature, and then to 300 K in a few ps. VASP, in r²SCAN+rVV10 without spin, then relaxed each glass's atoms and volume at 0 K. Springs kept the hot anions from pairing. So fast a quench leaves more disorder than a real glass has, and the composition may really crystallise or unmix.", "cell": "Number 4 of 6. One cell's values scatter about the glass's.", "atoms_in_the_cell": {"La": 4, "N": 20, "O": 42, "Si": 27, "Y": 8}, "structure": {"method": "A learned potential's quench, last relaxed in r²SCAN+rVV10 by our DFT code.", "cubic_cell_side_angstrom": 10.857, "positions_angstrom": {"La": [[3.94, 2.16, 8.8], [8.95, 2.25, 2.89], [5.88, 0.38, 5.39], [7.05, 6.19, 2.55]], "N": [[4.78, 4.01, 10.04], [1.85, 2.58, 4.68], [7.02, 7.8, 6.97], [10.24, 8.86, 3.43], [1.83, 9.31, 9.83], [2.82, 9.02, 1.49], [10.78, 0.81, 3.61], [7.09, 4.51, 0.75], [5.36, 10.29, 1.98], [5.96, 0.72, 10.24], [4.59, 9.11, 10.22], [4.7, 2.38, 4.34], [5.77, 6.72, 9.72], [3.41, 0.6, 0.11], [5.39, 2.31, 1.5], [1.35, 6.72, 2.42], [10.15, 3.53, 5.08], [3.1, 6.75, 0.04], [7.41, 10.12, 3.86], [6.21, 5.32, 7.72]], "O": [[9.41, 9.87, 5.52], [8.32, 0.79, 8.04], [8.07, 3.1, 6.59], [3.69, 4.78, 4.96], [9.81, 9.59, 10.14], [0.14, 1.25, 6.38], [3.3, 8.4, 7.58], [0.1, 10.43, 8.18], [1.98, 2.95, 10.81], [9.49, 6.49, 2.28], [8.13, 5.39, 5.65], [1.12, 3.26, 7.28], [4.96, 10.5, 7.98], [4.35, 8.14, 3.7], [7.64, 8.51, 1.6], [2.51, 0.19, 7.44], [7.91, 3.07, 9.28], [0.3, 3.17, 2.37], [9.05, 2.55, 0.55], [9.5, 5.03, 10.69], [0.54, 7.29, 0.08], [8.05, 7.6, 4.46], [1.34, 5.75, 6.89], [2.16, 1.4, 2.18], [3.8, 2.97, 6.69], [2.32, 7.25, 5.22], [0.16, 7.91, 7.11], [9.84, 4.77, 7.56], [0.99, 5.07, 9.31], [6.07, 2.1, 7.42], [7.23, 9.51, 9.24], [7.93, 0.33, 1.55], [10.72, 6.58, 4.73], [5.14, 7.53, 1.48], [3.65, 5.77, 8.21], [0.66, 0.69, 10.73], [5.93, 6.19, 4.91], [1.13, 9.95, 5.52], [6.9, 3.54, 3.65], [4.89, 4.57, 2.24], [4.16, 9.99, 5.64], [8.43, 7.1, 9.02]], "Si": [[8.67, 9.09, 4.24], [5.75, 10.1, 9.43], [0.87, 7.02, 5.94], [7.27, 6.8, 5.66], [7.1, 9.96, 2.19], [3.39, 3.14, 5.14], [1.98, 1.48, 0.56], [0.98, 0.0, 6.87], [0.45, 10.19, 9.8], [3.1, 9.77, 10.79], [10.7, 7.16, 3.19], [9.17, 4.25, 6.17], [1.08, 2.0, 3.23], [5.43, 3.1, 3.02], [7.62, 2.22, 7.91], [10.8, 10.21, 4.41], [3.67, 9.89, 7.16], [0.55, 2.72, 5.81], [5.53, 3.87, 0.66], [5.02, 5.31, 8.99], [8.38, 3.87, 10.71], [0.58, 4.67, 7.84], [4.37, 8.88, 2.28], [1.91, 7.55, 1.0], [4.66, 7.47, 10.74], [6.94, 6.78, 8.4], [5.06, 0.77, 0.83]], "Y": [[1.9, 7.13, 8.92], [6.02, 3.96, 5.93], [8.96, 9.09, 7.81], [4.18, 6.81, 6.35], [0.67, 4.65, 0.61], [9.22, 7.48, 0.17], [8.32, 0.66, 10.33], [3.31, 6.25, 3.36]]}}, "density": {"method": "The volume that VASP's r²SCAN+rVV10 gave after the learned potential's quench.", "known_error": "It was 4% from the measured density (root mean square) in 45 oxide glasses and dense films.", "g_per_cm3": 3.86}, "thermal_conductivity": {"method": "Calculated by the harmonic theory of Allen and Feldman, in r²SCAN+rVV10 without spin, by our plane-wave PAW DFT code. That relaxed the cell's atoms again at its volume, to 0.003 eV/Å, and found its force constants by perturbation theory, at 500 eV and Γ. They were interpolated to 4×4×4 wavevectors, with the long-ranged forces of the Born charges. A mode's diffusivity sums its couplings to the others by the heat flux, and we gave that sum's delta function a Gaussian's standard deviation of 1.4 meV, which is four spacings of the lower half of the modes. The modes have Bose–Einstein statistics, and the structure is frozen at every temperature. Anharmonicity, the long free paths of sound waves, any electrons' heat and a film's interfaces are left out.", "known_error": "It usually reads low, and it failed its check on films. For about 55 bulk oxide glasses at room temperature, it gave a median 0.8 of the measured value, and 0.65 to 1.1 for eight in ten. About a quarter of those were measured as diffusivities, which we multiplied by our own heat capacities. For 19 oxide and nitride films the median was 0.8 too, but that range was 0.5 to 1.6, and it predicted the changes between one laboratory's films no better than assuming none. In–Zn and In–Ga–Zn oxides read 0.45 to 0.75, and no oxide of Hf or Zr could be checked. Other temperatures are nearly unchecked, and the cold values can be much lower still, as Si₃N₄'s was at 100 K.", "at_300_k_w_per_m_k": 0.812, "along_x_y_and_z_at_300_k_w_per_m_k": [0.804, 0.771, 0.862], "by_temperature_w_per_m_k": {"100 K": 0.397, "150 K": 0.556, "200 K": 0.668, "250 K": 0.75, "300 K": 0.812, "400 K": 0.897, "500 K": 0.949, "600 K": 0.982}}, "dielectric_response": {"method": "Perturbation theory in r²SCAN+rVV10 by our DFT code, on a shifted 2×2×2 mesh, with the ions' part from the harmonic modes at Γ. One soft mode can dominate that part in a cell.", "known_error": "These weren't themselves checked against measurements. In 356 oxide cells both constants were a median 2% above those of a method in VASP, whose static constant erred by about 25% against measured oxides. That one was 1.6 to 1.8 times too high for five of nine films with much La or Zr, and only 0.4 to 0.6 of the four highest measured constants, those of Nb₂O₅, SrTa₂O₆, LaLuO₃ and a bismuth borate.", "electronic_dielectric_constant": 3.51, "static_dielectric_constant": 12.6, "mean_born_charges_e": {"La": 4.03, "N": -2.37, "O": -2.03, "Si": 3.2, "Y": 3.76}}, "run_times": ["r²SCAN+rVV10 relaxation, perturbation theory with a field and Allen–Feldman sums in our DFT code (101 atoms): 357 s on 16 vCPUs (AMD EPYC)."]}